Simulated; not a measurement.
{"material": "amorphous GeMgO₃ on 4H-SiC", "family": "amorphous insulators on GaN and silicon carbide", "design": {"channel": "4H-SiC", "host": "Ge", "guest": "Mg", "share": 0.5, "nitrogen": 0}, "what": "band alignment of amorphous GeMgO₃ on 4H-SiC(0001)", "method": "The line-up is the mean of 10 stacks in r²SCAN, and the insulator's edges are the median of 6 vibrating cells in dielectric-dependent PBE0. All were quenched with the learned potential PET-MAD. The channel's edges are HSE06's, with spin–orbit coupling. The code is our DFT code, but for the channel's lattice and spin–orbit shift and the permittivity, which are VASP's. The interfaces are abrupt, with no interlayer. A stack has a gap if r²SCAN gives it over 0.3 eV at its one k-point. The others are averaged in, and the barriers are unsound if they are the majority. The optical permittivity is from r²SCAN in VASP.", "check_against_measurements": {"summary": "Barriers for holes were compared with 18 photoemission values from three groups, mostly of simple oxides on GaN. A change of insulator within one group's values was 0.63 eV off, against 1.03 eV for predicting no change, but among the metal oxides alone it was hardly better than predicting no change. Barriers for electrons failed the same check (1.6 eV off, no better than no change), and oxynitrides, the interface's own dipole and the other properties are unchecked.", "properties": {"barrier for holes": {"bar": "missed, with an error in a change of 0.63 eV, where 0.5 was allowed and predicting no change gives 1.03", "least_change_taken_as_resolved": "0.65 eV"}}, "failed": {"barrier for electrons": "an error in a change of 1.63 eV, against a bar of 0.50 and 1.60 for predicting no change"}}, "known_limit": "Against 12 measured cases on GaN and SiC, ten of this method's conduction edges were within about 0.8 eV, as often high as low. MgO's was about 3 eV too low, and that of an oxide of Al and Ti 1.5 eV too high. So a change in the barrier for electrons between insulators was no better than predicting none.", "caveats": ["By our own rule, a cell is partly crystallised if its cations' strongest Bragg peak is over half a perfect crystal's. Glassy ones have 0.15 to 0.4 of it, and some lie between.", "The hybrid's gaps of these glasses can miss those of real films by about 2 eV either way. Silica's is 9.9 eV against a measured 8.9 (Afanas'ev and Stesmans, 2000), and MgO's barriers on GaN are 2.3 eV for holes and 0.1 for electrons, against a measured 1.2 and 2.8 (Supardan and colleagues, 2019)."], "percent_of_stacks_with_a_gap": 70.0, "channel_gap_ev": 3.137, "values": {"electron_barrier_ev": -0.152, "hole_barrier_ev": 2.946, "insulator_gap_ev": 5.931, "density_g_cm3": 3.752, "optical_permittivity": 2.856}, "standard_errors_of_sampling": {"electron_barrier_ev": 0.169, "hole_barrier_ev": 0.18, "insulator_gap_ev": 0.077, "density_g_cm3": 0.013, "optical_permittivity": 0.01}, "partly_crystallised_but_counted_with_the_rest": {"stacks": "1 of 10", "cells_of_the_glass": "0 of 6"}, "definitions": "The barrier for holes is the channel's valence edge less the insulator's, and that for electrons is the insulator's conduction edge less the channel's. By our own rule, the glass's valence edge passes over one filled level for every 20 anions, which in oxides usually puts it 0.2 to 0.7 eV under the highest, and with nitrogen can put it further. Its conduction edge passes over up to as many empty levels that are spread over fewer than ten atoms.", "run_times": ["r²SCAN and HSE06 on the channel's crystal in our DFT code (8 atoms): 8 s on 16 vCPUs (Intel Xeon).", "melt, quench and vibrations of the glass with PET-MAD, 6 runs (120 atoms): 2,277 to 2,876 s each on 4 vCPUs (AMD EPYC).", "r²SCAN relaxation of the glass in our DFT code, 6 runs (120 atoms): 166 to 656 s each on 16 vCPUs (AMD EPYC, Intel Xeon).", "levels of the glass in our DFT code, once with HSE06 and twice with dielectric-dependent PBE0, 6 runs (120 atoms): 335 to 704 s each on 16 vCPUs (AMD EPYC).", "melt and quench of the insulator on the channel with PET-MAD, 10 runs (290 atoms): 1,160 to 1,553 s each on 16 vCPUs (AMD EPYC).", "r²SCAN relaxation of the stack in our DFT code, 10 runs (386 atoms): 234 to 552 s each on 16 vCPUs (Intel Xeon)."]}